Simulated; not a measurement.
{"formula": "FePd5P", "space_group": "P4/mmm", "property": "orbital make-up of the electronic states", "method": {"name": "r²SCAN, with Löwdin's projections of the states", "program": "our DFT code", "known_error": "In our tests on 61 crystals, our DFT code and VASP agreed within 0.05 eV on a centre and 1 point on a share nine times in ten, but another choice of orbitals often changes a share by 10 to 60% of itself, and typically moves a centre by 0.1 eV, or by 0.3 for an early metal's d and 0.7 for a metal's p."}, "notes": ["Our DFT code projects the states on free atoms' orbitals, made orthogonal by Löwdin's method, and our own script averages over energy, so counts and shares are approximate.", "A shell's centre is the mean energy of the middle 80% of its filled states, over all its element's atoms, and its marks are the means around their 10% and 90% points. Its count includes its share of the bonds, so a formally empty shell has one too.", "Energies are from the Fermi level, and states are counted down to −12 eV, or −17 for P 3p. A shell may have gaps between its marks, so its centre is a mean and needn't be a level. Weight in a distant band can pull a mark far out, and the centre too.", "Densities of states are of both spins, and are converged to about 5%, except beside narrow peaks and in dips. Those at the Fermi level are averaged over about 0.1 eV, so beside a steep edge they take in its tail.", "The rest of the states lies in shells that aren't named, such as most elements' outer s, or in no orbital, as between the atoms. Most metals' empty p shells aren't projected on, so their neighbours' counts and shares take in part of that weight.", "The remaining notes are on the crystal's structure and ground state.", "r²SCAN can give a metal moments that are too large, or that the real one lacks, and can choose the wrong order."], "values": {"filled_shells": {"Fe 3d": {"electrons_per_atom": 6.3, "centre_eV": -4.12, "lower_mark_eV": -5.4, "upper_mark_eV": -1.2}, "Pd 4d": {"electrons_per_atom": 9.2, "centre_eV": -3.31, "lower_mark_eV": -5.5, "upper_mark_eV": -1.4}, "P 3p": {"electrons_per_atom": 3.5, "centre_eV": -5.46, "lower_mark_eV": -7.1, "upper_mark_eV": -1.2}}, "states_at_the_fermi_level_per_eV_per_atom": 0.26, "mean_states_per_eV_per_atom_in_ranges_from_the_fermi_level": {"−1.5 to 0 eV": 0.65, "−0.3 to 0 eV": 0.3, "0 to 0.3 eV": 0.3, "0 to 1.5 eV": 0.63}, "shares_at_the_fermi_level_percent": {"Fe 3d": 39, "Pd 4d": 32, "P 3p": 10, "the rest": 18}, "states_at_the_fermi_level_per_eV_per_atom_of_its_element": {"Fe 3d": 0.72, "Pd 4d": 0.12, "P 3p": 0.19}}, "structure": {"cell": {"a": 3.884, "c": 6.807}, "sites": [["Fe", "1a", 0, 0, 0], ["Pd", "1c", 0.5, 0.5, 0], ["Pd", "4i", 0, 0.5, 0.2902], ["P", "1d", 0.5, 0.5, 0.5]], "relaxed_in": "r²SCAN", "starting_structure": "a calculated one, made by putting other elements into a structure from the Materials Project or the Crystallography Open Database and relaxing it with the learned potential PET-OMat"}, "ground_state": {"method": "r²SCAN", "program": "our DFT code", "energy_above_hull_meV_per_atom": 0, "magnetic_order": "antiferromagnetic"}, "notes_on_the_results": {"notes": ["Within 1.5 eV of the Fermi level the density of states, per eV and atom and averaged over about 0.1 eV, is highest (1.30) at +0.70 eV. It stays above half of that from +0.48 to +0.93 eV. Within 1.5 eV of the Fermi level it is lowest (0.25) at +0.05 eV."]}, "run_times": {"this_property": ["Our DFT code, r²SCAN single point with density of states (14 atoms, 243 k-points, 1,445-point k-mesh for the density of states, spin-polarised): 29 s on 16 vCPUs (AMD EPYC)."]}}